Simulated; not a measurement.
{"formula": "Cu(PF6)F", "space_group": "Imma", "property": "lattice thermal conductivity", "of": {"temperature_K": 600}, "method": {"name": "the phonons' Boltzmann equation with three-phonon, four-phonon and isotope scattering but none by spins, and wave-like tunnelling between branches, on forces from r²SCAN", "program": "The DFT code, phono3py 4.13 and FourPhonon 1.3, with our own scripts for the force constants", "known_error": "In our tests near 300 K, some in PBEsol, crystals that were too anharmonic for this method or had imaginary modes came out at 0.3 to 4 times the measured value."}, "notes": ["The crystal is taken as perfectly ordered, and any mixing of its elements on one kind of site, as in a solid solution, would usually lower the conductivity, and greatly if their masses differ widely.", "The forces are those of the antiferromagnetic state that was calculated, at 0 K. Heat that the spins carry is left out, and so is their scattering of phonons. That scattering would lower the lattice's part, above all where the spins are disordered. In our test at 300 K, MnF₂, MnO and MnTe, and NiO and Fe₂O₃ with a U, came out at 0.7 to 1.4 times their measured conductivities, but Cr₂O₃ at 3.4 times.", "An element's sites are numbered in the order in which the structure lists them.", "Wavevectors q are in the reciprocal axes of the conventional cell.", "The remaining notes are on the crystal's structure and ground state.", "r²SCAN can choose the wrong magnetic order, or give one to a crystal that really has none."], "caution": "Some of these results are doubtful; see the notes after them.", "values": {"conductivity_W_per_m_K": null}, "structure": {"cell": {"a": 6.822, "b": 10.379, "c": 6.583}, "sites": [["Cu", "4c", 0.25, 0.25, 0.25], ["P", "4a", 0, 0, 0], ["F", "4e", 0, 0.25, 0.3534], ["F", "8h", 0, -0.0212, 0.2372], ["F", "16j", 0.1704, 0.1106, 1.0235]], "relaxed_in": "r²SCAN", "starting_structure": "a calculated one from the Open Quantum Materials Database"}, "ground_state": {"method": "r²SCAN", "program": "dft", "energy_above_hull_meV_per_atom": 18, "magnetic_order": "antiferromagnetic"}, "notes_on_the_results": {"notes": ["The conductivity isn't settled, since the calculation gives its phonons a mean width of 27.1% of their frequencies, counting none as over 100%, which is too wide for the method, whose limit is 8%. That width may be the method's error, since the crystal has stiff bonds, with phonons up to 982 cm⁻¹, and where such bonds swing, as in a molecular ion, this method can overstate four-phonon scattering. Without four-phonon scattering, whose calculated rates are unsure once they are so high, the mean width would be 7.0%. The fitted force constants give no imaginary phonon.", "The solution itself came to 1.13 W/(m K), as a mean over directions. That and the figures below may be far off, and count as no values. In our tests, crystals that were too anharmonic mostly came out at 0.4 to 0.9 times their measured conductivities, but CuI at 4 times. The force constants were fitted to the forces in 78 randomly displaced supercells, with Born charges found by perturbation theory with PBEsol+U, on the crystal as relaxed in that, with a U of 7 eV on Cu.", "By direction, the solution came to 1.25 W/(m K) along a, 1.09 along b and 1.05 along c.", "The heat capacity is 2.91 MJ/(m³ K). In displacements as large as classical thermal motion's, the cubic forces are 19% of the harmonic ones. The strongest bonds set that figure, which says little of a loosely held atom. Over all the modes, most of which carry little heat, the phonons' widths are on average 27.1% of their frequencies, and would be 7.0% without four-phonon scattering. Four-phonon collisions make 47% of the scattering of those that carry the heat.", "Half of the heat is carried by phonons below 288 cm⁻¹, and nine tenths below 724, in a spectrum that reaches 982 and whose widest gap runs from 857 to 925. Half is carried by free paths of over 0.47 nm, in modes that hold 4.5% of the heat capacity. Half is carried by phonons that are faster than 2.0 km/s, and half by those that live longer than 0.17 ps. These medians follow whichever modes still carry the heat, so more scattering can raise them.", "By frequency, in steps of 100 cm⁻¹ from zero, the shares of the heat are 30, 14, 7, 17, 13, 5, 2 and 7%, with 5% above 800. By branch, counted from the lowest at each wavevector, the first 6 carry 10, 10, 5, 1, 0 and 1%, and the other 48 together 73%.", "These are the 8 modes with the largest shares of the heat on this mesh of 490 wavevectors, each with its number of equivalent wavevectors, its frequency, speed and lifetime, and their joint share: branch 3 at q = (0, 1/5, 0), ×2, 29 cm⁻¹, 4.2 km/s, 2.0 ps, 2.1%; branch 1 at q = (0, 1/5, 1/7), ×4, 11 cm⁻¹, 1.8 km/s, 4.0 ps, 1.4%; branch 2 at q = (1/7, 1/5, 0), ×4, 27 cm⁻¹, 3.0 km/s, 1.3 ps, 1.3%; branch 1 at q = (1/7, 1/5, 1/7), ×8, 18 cm⁻¹, 2.0 km/s, 1.4 ps, 1.1%; branch 3 at q = (1/7, 0, 0), ×2, 36 cm⁻¹, 4.8 km/s, 0.60 ps, 0.9%; branch 2 at q = (1/7, 1/5, 1/7), ×8, 31 cm⁻¹, 2.6 km/s, 0.69 ps, 0.9%; branch 2 at q = (1/7, 0, 0), ×2, 15 cm⁻¹, 2.2 km/s, 2.5 ps, 0.8%; branch 2 at q = (1/7, 0, 1/7), ×4, 18 cm⁻¹, 1.8 km/s, 2.2 ps, 0.8%. The modes nearest Γ also stand for the longer waves that the mesh misses, so their shares, and those of the lowest frequencies, depend on the mesh. The four-phonon rates are sampled at random, so the lifetime and share of a mode that is scattered mostly that way can be far off.", "It would be 45% higher without four-phonon scattering, the same with one isotope of each element, and 1% lower by relaxation times, which treat every collision as resisting the flow. Tunnelling between modes gives 82% of it, or 0.92 W/(m K), which is left out of the shares of the heat above. In grains of 100 nm, whose walls scatter every phonon, it is 1.13 W/(m K), or 100% as much. That includes 0.92 W/(m K) of tunnelling, which was calculated again with the walls' scattering added to the modes' widths. Of the heat in those grains, tunnelling aside, half is carried below 289 cm⁻¹ and nine tenths below 724, and the lowest three branches carry 24%. With tunnelling, the conductivity within such a grain is 1.24 W/(m K) along a, 1.09 along b and 1.05 along c. Tunnelling isn't calculated again for the mean values without four-phonon scattering and with one isotope of each element, but is held at 0.92 W/(m K).", "By the fitted force constants, the lowest optical mode at Γ is 51 cm⁻¹, with 100% of its kinetic energy on F (77% on F3 and 23% on F2); and the lowest mode of the waves that double the cell, at q = (1/2, 0, 1/2), is 24 cm⁻¹, moving the atoms mostly along b, with 72% of its kinetic energy on F (45% on F3 and 22% on F2), 17% on P and 11% on Cu. Under 40 cm⁻¹ the fit can be off by tens of cm⁻¹, and can hide a weak instability. A mode can be low because its atoms are heavy, so these shares needn't show which atom is held most loosely.", "At 600 K its phonons are strongly damped. Heat then also shifts their frequencies, which is left out, and can change the value by a third or more. The widths and the four-phonon share may be too high, and the conductivity too low, since the crystal has stiff bonds, with phonons up to 982 cm⁻¹, and where such bonds swing, as in a molecular ion, this method can overstate four-phonon scattering.", "In its harmonic spectrum, by frozen waves, a mode at Γ or on the zone's boundary is too soft, beside the calculation's noise, to be sure of its frequency or that it's real.", "The remaining notes are on the crystal's structure and ground state.", "The crystal's relaxation moved far from the starting structure.", "Without a U, the gap in r²SCAN of a compound with moments on an open d shell can be several times too narrow."]}, "run_times": {"this_property": ["Drawing of randomly displaced supercells: 2 s on 4 vCPUs (Intel Xeon).", "r²SCAN single point, 82 runs (spin-polarised): from 9 s (54 atoms, 9 k-points) to 84 s (90 atoms, 16 k-points) on 16 vCPUs, summing to 44 min.", "PBEsol+U single point, 4 runs (18 atoms, spin-polarised): from 12 s (48 k-points) to 35 s (3×3×3 k-mesh, light settings) on 4 vCPUs, summing to 96 s.", "PBEsol+U single point (18 atoms, 180 k-points, spin-polarised): 15 s on 16 vCPUs (AMD EPYC).", "PBEsol+U search for the lowest filling of the orbitals, 2 runs (18 atoms, 16 k-points, spin-polarised, light settings): 21 to 28 s each on 4 vCPUs.", "PBEsol+U relaxation, 2 runs (18 atoms, 48 k-points, spin-polarised): 10 s (2 steps) and 17 s (8 steps) on 16 vCPUs (AMD EPYC).", "PBEsol+U single point with band energies, 3 runs (18 atoms, 180 k-points, spin-polarised): from 17 s (bands at 60 k-points) to 28 s (bands at 87 k-points) on 16 vCPUs, summing to 66 s.", "PBEsol+U DFPT permittivity and Born charges with their ground state (18 atoms, 48 k-points, further k-points of its own for the field's response, spin-polarised): 43 s on 16 vCPUs (AMD EPYC).", "phono3py and FourPhonon, phonon Boltzmann transport with three-phonon scattering and randomly sampled four-phonon processes, after a fit of force constants to given forces (18 atoms, 490 three-phonon q-points): 4.7 min on 16 vCPUs (AMD EPYC).", "Together these used 14 vCPU-hours."]}}